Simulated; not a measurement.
{"formula": "Rb2CuTaS4", "space_group": "Fddd", "property": "lattice thermal conductivity", "of": {"temperature_K": 300}, "method": {"name": "the phonons' Boltzmann equation with three-phonon, four-phonon and isotope scattering, and wave-like tunnelling between branches, on forces from r²SCAN+rVV10", "program": "The DFT code, phono3py 4.13 and FourPhonon 1.3, with our own scripts for the force constants", "known_error": "In our test of r²SCAN near 300 K on 44 crystals that are bonded in three dimensions, it lay typically 13% above single crystals' measured values and 50% above polycrystals', and one in ten was off by a factor of 2."}, "notes": ["The conductivity is a mean over directions, for the perfect lattice as it is at 0 K, whether or not that survives to this temperature.", "The force constants were fitted to the forces in 86 randomly displaced supercells, with Born charges found by perturbation theory with r²SCAN.", "The strongest bonds set the cubic forces' share, which says little of a loosely held atom.", "The carriers' medians are weighted by the heat that each mode carries, and that of the free path needn't be the product of the other two. These medians follow whichever modes still carry the heat, so more scattering can raise them.", "The carriers' speed along a direction is only its part that way, and the figures that name no direction are of the mean.", "Branches are counted from the lowest at each wavevector.", "The phonons' mesh has 540 wavevectors, and a listed mode's share of the heat is that of all its equivalent wavevectors together. The modes nearest Γ also stand for the longer waves that the mesh misses, so their shares, and those of the lowest frequencies, depend on the mesh. The four-phonon rates are sampled at random, so the lifetime and share of a mode that is scattered mostly that way can be far off.", "Tunnelling between branches is in the conductivity, and is left out of the shares of the heat and of the medians.", "Wavevectors q are in the reciprocal axes of the conventional cell.", "The values leave out spin–orbit coupling.", "The remaining notes are on the crystal's structure and ground state.", "r²SCAN+rVV10 puts Cu's and Ag's filled d levels too high, so such a compound's gap is typically 0.6 to 1.1 eV too narrow, and can close."], "values": {"conductivity_W_per_m_K": 0.94, "conductivity_by_axis_W_per_m_K": {"a": 1.7, "b": 0.68, "c": 0.45}, "isotopically_pure_conductivity_W_per_m_K": 0.94, "conductivity_in_100_nm_grains_W_per_m_K": 0.8, "conductivity_by_axis_within_one_100_nm_grain_W_per_m_K": {"a": 1.5, "b": 0.53, "c": 0.36}, "frequency_below_which_heat_is_carried_in_100_nm_grains_cm-1": {"50%": 38, "90%": 102}, "percent_of_heat_by_the_lowest_three_branches_in_100_nm_grains": 43, "lattice_thermal_diffusivity_mm2_per_s": 0.67, "isochoric_heat_capacity_MJ_per_m3_K": 1.39, "heat_carriers": {"median_free_path_nm": 10, "median_speed_km_per_s": 1.6, "median_lifetime_ps": 6.3, "percent_of_heat_capacity_that_carries_half_the_heat": 1.7}, "heat_carriers_along_the_best_direction": {"median_speed_km_per_s": 1.5, "median_lifetime_ps": 4.5, "percent_of_heat_capacity_that_carries_half_the_heat": 2.0}, "heat_carriers_along_the_worst_direction": {"median_speed_km_per_s": 1.1, "median_lifetime_ps": 11, "percent_of_heat_capacity_that_carries_half_the_heat": 0.23}, "frequency_below_which_heat_is_carried_cm-1": {"50%": 35, "90%": 99}, "percent_of_heat_by_frequency_cm-1": {"0 to 20": 22, "20 to 40": 40, "40 to 60": 15, "60 to 80": 10, "80 to 100": 5, "100 to 120": 5, "over 120": 4}, "percent_of_heat_by_branch": {"1": 19, "2": 15, "3": 15, "4": 13, "5": 8, "6": 4, "7 to 48": 27}, "modes_that_carry_the_most_heat": [{"branch": 3, "at": "q = (0, 1/5, 0)", "equivalent_wavevectors": 2, "frequency_cm-1": 13, "speed_km_per_s": 2.6, "lifetime_ps": 61, "percent_of_heat": 3.0}, {"branch": 3, "at": "q = (1/9, 0, 0)", "equivalent_wavevectors": 2, "frequency_cm-1": 30, "speed_km_per_s": 4.3, "lifetime_ps": 15, "percent_of_heat": 2.8}, {"branch": 4, "at": "q = (1/9, 1/5, 1/3)", "equivalent_wavevectors": 8, "frequency_cm-1": 34, "speed_km_per_s": 3.5, "lifetime_ps": 8.0, "percent_of_heat": 2.4}, {"branch": 4, "at": "q = (1/9, 1/5, 0)", "equivalent_wavevectors": 4, "frequency_cm-1": 33, "speed_km_per_s": 4.0, "lifetime_ps": 9.1, "percent_of_heat": 2.1}, {"branch": 3, "at": "q = (0, 1/5, 1/3)", "equivalent_wavevectors": 4, "frequency_cm-1": 17, "speed_km_per_s": 2.3, "lifetime_ps": 24, "percent_of_heat": 1.5}, {"branch": 3, "at": "q = (0, 0, 1/3)", "equivalent_wavevectors": 2, "frequency_cm-1": 13, "speed_km_per_s": 2.8, "lifetime_ps": 30, "percent_of_heat": 1.5}, {"branch": 1, "at": "q = (0, 1/5, 0)", "equivalent_wavevectors": 2, "frequency_cm-1": 6, "speed_km_per_s": 1.3, "lifetime_ps": 110, "percent_of_heat": 1.2}, {"branch": 2, "at": "q = (1/9, 1/5, 1/3)", "equivalent_wavevectors": 8, "frequency_cm-1": 18, "speed_km_per_s": 1.8, "lifetime_ps": 14, "percent_of_heat": 1.2}], "heat_capacity_weighted_anharmonic_linewidth_percent_of_frequency": 3.7, "that_linewidth_without_four_phonon_scattering_percent": 2.4, "cubic_forces_at_classical_thermal_displacements_percent_of_harmonic": 20, "four_phonon_percent_of_heat_carrying_phonons_scattering": 18, "tunnelling_percent_of_conductivity": 13}, "structure": {"origin_choice": 2, "cell": {"a": 5.555, "b": 13.391, "c": 23.633}, "sites": [["Rb", "16g", 0.125, 0.125, 0.4467], ["Cu", "8a", 0.125, 0.125, 0.125], ["Ta", "8b", 0.125, 0.125, 0.625], ["S", "32h", 0.1182, 0.2771, 0.9296]], "relaxed_in": "r²SCAN+rVV10", "starting_structure": "a measured one from the Crystallography Open Database"}, "ground_state": {"method": "r²SCAN+rVV10", "program": "dft", "energy_above_hull_meV_per_atom": 0, "magnetic_order": "none"}, "notes_on_the_results": {"notes": ["The conductivity would be 23% higher without four-phonon scattering, and 1% higher in the relaxation-time approximation.", "Our own correction for the longest sound waves, which phono3py's mesh samples poorly, gives 9% of the conductivity.", "The grains' walls are taken to scatter every phonon. The conductivity in grains includes 0.13 W/(m K) of tunnelling, which was calculated again with the walls' scattering added to the modes' widths. The values by axis within one grain include tunnelling.", "Tunnelling isn't calculated again for the mean values without four-phonon scattering and with one isotope of each element, but is held at 0.13 W/(m K).", "By the fitted force constants, the lowest optical mode at Γ is 24 cm⁻¹, moving the atoms mostly along a, with 32% of its kinetic energy on Rb, 32% on Ta, 23% on S and 12% on Cu; and the lowest mode of the waves that double the cell, at the zone-boundary point q = (0, 0, 1), is 12 cm⁻¹, with 34% of its kinetic energy on Ta, 29% on Rb, 24% on S and 12% on Cu. Under 40 cm⁻¹ the fit can be off by tens of cm⁻¹, and can hide a weak instability. A mode can be low because its atoms are heavy, so these shares needn't show which atom is held most loosely.", "A separate calculation of its harmonic spectrum, by frozen waves, found no imaginary mode at its own wavevectors."]}, "run_times": {"this_property": ["Drawing of randomly displaced supercells: 1 s on 4 vCPUs (AMD EPYC).", "r²SCAN+rVV10 single point, 90 runs: from 10 s (64 atoms, 6 k-points) to 42 s (80 atoms, 2×2×2 k-mesh) on 16 vCPUs (AMD EPYC), summing to 31 min.", "r²SCAN DFPT permittivity and Born charges with their ground state (16 atoms, 40 k-points, further k-points of its own for the field's response): 22 s on 16 vCPUs (AMD EPYC).", "phono3py and FourPhonon, phonon Boltzmann transport with three-phonon scattering and randomly sampled four-phonon processes, after a fit of force constants to given forces (16 atoms, 540 three-phonon q-points): 5.2 min on 16 vCPUs (AMD EPYC).", "Together these used 9.7 vCPU-hours."]}}